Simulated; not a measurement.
{"formula": "Mg15Al", "space_group": "P-6m2", "property": "electric field gradients and quadrupole couplings", "method": {"name": "r²SCAN", "program": "dft", "known_error": "In our tests on 74 crystals, 83 quadrupole couplings of various elements lay typically 10% from the measured ones, and within 25% four times in five, though small ones can be far off."}, "notes": ["The gradients are for atoms at rest. Vzz is the tensor's principal value of largest size. A coupling is the size of eQVzz/h, for the isotope's tabulated quadrupole moment Q (Stone, IAEA, INDC(NDS)-0833, 2021). A site's number counts its element's sites in the structure's order."], "caution": "Some of these results are doubtful; see the notes after them.", "structure": {"cell": {"a": 6.318, "c": 10.221}, "sites": [["Mg", "1a", 0, 0, 0], ["Mg", "2h", "1/3", "2/3", 0.2485], ["Mg", "3j", 0.501, 0.499, 0], ["Mg", "3k", 0.4986, 0.5014, 0.5], ["Mg", "6n", 0.8346, 0.1654, 0.2546], ["Al", "1b", 0, 0, 0.5]], "relaxed_in": "r²SCAN", "starting_structure": "a calculated one from the Materials Project"}, "values": {"sites": {"Mg1": {"Vzz_1e21_V_per_m2": -0.01}, "Mg2": {"Vzz_1e21_V_per_m2": 0.02}, "Mg3": {"Vzz_1e21_V_per_m2": 0.1, "asymmetry": 0.9, "isotope": "25Mg", "quadrupole_coupling_size_MHz": 0.495, "highest_NQR_line_MHz": 0.133}, "Mg4": {"Vzz_1e21_V_per_m2": 0.19, "asymmetry": 0.04, "isotope": "25Mg", "quadrupole_coupling_size_MHz": 0.908, "highest_NQR_line_MHz": 0.272}, "Mg5": {"Vzz_1e21_V_per_m2": 0.11, "asymmetry": 0.32, "isotope": "25Mg", "quadrupole_coupling_size_MHz": 0.55, "highest_NQR_line_MHz": 0.162}, "Al": {"Vzz_1e21_V_per_m2": 0.04}}}, "ground_state": {"method": "r²SCAN", "program": "dft", "energy_above_hull_meV_per_atom": 11, "magnetic_order": "none"}, "notes_on_the_results": {"notes": ["At Al, a coarser mesh of k-points changes the gradient by 29%.", "By Löwdin's projections, Al's p orbital along the axis of Vzz holds 1.21 electrons, and the two across it 1.19 each on average. These counts move charge from anions to cations, so they compare only between sites with like neighbours, and to about 0.03 electron. In our tests an imbalance of under 0.2 electron followed the gradient poorly.", "At Mg1, Mg2, Mg3, Mg4 and Mg5, a coarser mesh of k-points may change the gradient by up to a quarter, or by 0.04 × 10²¹ V/m² where it is small.", "At Mg1 the asymmetry comes out as 0.00, and 25Mg's coupling and highest NQR line as 0.058 and 0.017 MHz. Only Vzz is given as a value, and it shows only that the gradient is near zero, since in a metal so small a one may be mostly the k-mesh's noise.", "At Mg2 the asymmetry comes out as 0.00, and 25Mg's coupling and highest NQR line as 0.078 and 0.023 MHz. Only Vzz is given as a value, and it shows only that the gradient is near zero, since in a metal so small a one may be mostly the k-mesh's noise.", "At Al the asymmetry comes out as 0.00, with Vzz along c, and 27Al's coupling and highest NQR line as 0.139 and 0.042 MHz. Only Vzz is given as a value, and it shows only that the gradient is near zero, since in a metal so small a one may be mostly the k-mesh's noise.", "Where the asymmetry is near 1, Vzz's sign and axis say little."]}, "run_times": {"this_property": ["r²SCAN single point with electric field gradients (16 atoms, 700 k-points): 11 s on 16 vCPUs (AMD EPYC).", "r²SCAN single point with electric field gradients (16 atoms, 320 k-points): 16 s on 4 vCPUs (AMD EPYC).", "r²SCAN single point (16 atoms, 847 k-points): 19 s on 16 vCPUs (AMD EPYC).", "Together these used 9.1 vCPU-minutes."]}}